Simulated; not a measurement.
{"formula": "Ba2CeAcSe4", "space_group": "P2/m", "property": "magnetic ground state among collinear orders", "method": {"name": "r²SCAN+rVV10", "program": "dft", "known_error": "On compounds of Ce, Yb and the actinides in our tests, it told rightly whether a magnet has a net moment or is an antiferromagnet in 29 of 41, and gave moments to 30 of 43 that have no magnetic order."}, "notes": ["The moments are spins alone, and a site's is that within a sphere whose radius is about 0.4 of its atom's shortest bond.", "The values with spin–orbit coupling rest on a further run, with no atom moved and the spins started along c. All the others leave it out. A small change in Ce's spin doesn't show that the coupling matters little.", "r²SCAN leaves the 4f electron of trivalent Ce at the Fermi level, which can make an insulator a metal. A partly filled 4f shell has several states in r²SCAN, and a calculation can end in one that is up to 0.1 eV per atom above the lowest.", "r²SCAN+rVV10 can give a metal moments that are too large, or that the real one lacks, and can choose the wrong order.", "The moment on Ce is the spin alone, without the orbital moment, which opposes the spin and is usually larger."], "caution": "Some of these results are doubtful; see the notes after them.", "values": {"magnetic_order": "antiferromagnetic", "kind_of_order_is_decided_in_this_method": false, "net_moment_μB_per_formula_unit": 0.0, "site_moments_μB": {"Ce": [1.12, -1.12]}, "with_spin_orbit": {"sizes_of_spin_moments_μB": {"Ce": 1.12}}, "without_it_on_the_same_k_points": {"sizes_of_spin_moments_μB": {"Ce": 1.14}}, "list_of_orders": [{"order": "the ground state's order (spins opposed in all of the Ce–Ce pairs at 4.47 Å, none at 7.74 Å and none at 7.87 Å)", "energy_meV_per_magnetic_atom": -115}, {"order": "spins opposed in none of the Ce–Ce pairs at 4.47 Å, none at 7.74 Å and all at 7.87 Å", "energy_meV_per_magnetic_atom": -114}, {"order": "spins opposed in none of the Ce–Ce pairs at 4.47 Å, all at 7.74 Å and all at 7.87 Å", "energy_meV_per_magnetic_atom": -106}, {"order": "spins opposed in all of the Ce–Ce pairs at 4.47 Å, all at 7.74 Å and all at 7.87 Å", "energy_meV_per_magnetic_atom": -90}, {"order": "parallel spins", "energy_meV_per_magnetic_atom": 0}]}, "structure": {"cell": {"a": 7.738, "b": 4.469, "c": 7.872, "beta": 109.14}, "sites": [["Ba", "1a", 0, 0, 0], ["Ba", "1e", 0.5, 0.5, 0], ["Ce", "1f", 0, 0.5, 0.5], ["Ac", "1g", 0.5, 0, 0.5], ["Se", "2m", 0.2367, 0, 0.729], ["Se", "2n", 0.2495, 0.5, 0.2672]], "relaxed_in": "r²SCAN+rVV10", "starting_structure": "a calculated one from the Alexandria database"}, "ground_state": {"method": "r²SCAN+rVV10", "program": "dft", "energy_above_hull_meV_per_atom": 20}, "notes_on_the_results": {"notes": ["By their coarse meshes of k-points, the list's energies can be several meV off.", "The magnetic order is undecided, since the lowest states are too close to rank with confidence. One of them has a net moment of 1.4 μB per formula unit, and the values are for another. Spins are opposed in all of the Ce–Ce pairs at 4.47 Å. The spins form alternating (010) layers, 4.5 Å apart.", "This is the lowest state found from nine collinear starts. The list's distances and energies, per Ce, are from rougher runs with fewer k-points, on the structure relaxed from parallel spins. With the two compared states relaxed and with the full k-points, this state lies 1.9 meV per Ce below parallel spins. The list leaves out further states, from −55 up.", "The list's differences are far larger than the final runs', so its states probably have other fillings of the orbitals, and those differences aren't couplings of the spins."]}}